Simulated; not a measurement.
{"molecule": "Mg(OH)", "what": "The cross section and rate for the ionisation of hydroxomagnesium by electrons, with its polarisability, in the gas", "formula": "HMgO", "ligands": {"OH": "hydroxo"}, "about": "Each species is calculated as one molecule in vacuum, in its lowest form found. Molecules are chosen to fill series, and some have never been made.", "series": ["The ions of M(OH), in the gas", "The ions of MgX, in the gas"], "method": {"structure": "The lowest form found of the neutral, a doublet, from starts that the learned potential OrbMol-v2 proposed. It was relaxed in ωB97X-D3(BJ), in PySCF.", "cross_section": "The binary-encounter-Bethe (BEB) model of Kim and Rudd (Phys. Rev. A 50, 3954), a formula with no fitted constant, on the binding and kinetic energies of Hartree–Fock orbitals from PySCF 2.15.1. Those are in def2-TZVP. The level with the largest share (96%) of the orbital that ωB97X-D3(BJ)'s ion lacks is moved to ωB97M-V's vertical ionisation energy, as is any that lies above that, and the others keep Hartree–Fock's energies, which are often too deep. The rates depend strongly on those levels, so they're rougher than the peak. It's the total over all the ions that a collision gives, but leaves out excitation followed by autoionisation. Orbitals of like energies are listed together. Atoms beyond Ne have that basis uncontracted, and SBKJC core potentials, after Huo and Kim (Chem. Phys. Lett. 319, 576). Ionisation from those cores is left out.", "on_G₀W₀'s_levels": "The same sum, on ωB97X-D3(BJ)'s orbitals in that basis, with their binding energies from PySCF's G₀W₀ (density-fitted, by analytic continuation), and with no level moved. Each estimates a band of the photoelectron spectrum, without spin–orbit coupling, though beyond about 20 eV a real band often breaks up into satellites. Levels that DFT puts deeper than 40 eV only keep DFT's energies, and are marked so. A level's make-up is Löwdin's, in the free atoms' orbitals. Each spin has levels of its own, which only roughly stand for the ion's multiplets.", "dipole_and_polarisability": "ωB97M-V without its VV10 term, in PySCF, with all electrons in x2c-TZVPPall and diffuse functions. The polarisability is the electronic part alone, from the dipole in small static fields."}, "checks_against_measurements": ["On 13 measured peak cross sections of main-group molecules (etchants, CO2 and halides of Si, Ga, Ge and Sn), BEB on Hartree–Fock's levels is off by a mean of 1.54 Å² (20.6%), and it misses the limits that were set beforehand (20% in values, 50% in their differences, and 85% of those with the right sign). Its mean signed error is -9.8%, and its largest is 3.71 Å². Its differences between related molecules are 38% off, and 10 of the 11 that are clearly not zero have the right sign. On those 13, BEB on G₀W₀'s levels is off by 22.7%, and misses the limits too. On 7 more (alcohols, oxides of nitrogen and C2H2), which are too few to judge, the two are off by 12.5% and 20.6%, or 16.1% and 19.5% with a rough value for SiMe4.", "The rates, and the cross sections away from the peak, aren't checked.", "On 240 measured photoelectron bands up to 20 eV, of 50 small closed-shell molecules with no metal (matched in order), G₀W₀ is off by a mean of 0.24 eV (1.6%) and at most 1.0 eV, which passes the limit of 3% that was set beforehand. On 58 measured first bands of closed shells, many with heavy atoms, G₀W₀ is off by a mean of 0.15 eV (1.3%) and at most 0.5 eV, which passes the limit of 3% that was set beforehand. Radicals' aren't checked.", "On 16 measured polarisabilities (of hydrides, halides, three metallocenes and OsO4), ωB97M-V is off by a mean of 0.31 Å³ (3.6%), which passes the limit of 6% that was set beforehand, as do its trends. It had no case like this one, so this counts as unchecked."], "vertical_ionisation_energy_eV": {"ωB97M-V": 7.39, "PBE0-D3(BJ)": 7.62, "r²SCAN-D4": 7.55, "B2GP-PLYP-D3(BJ)": 7.53, "CCSD(T)": 7.47}, "Hartree–Fock_orbitals_[binding_eV,kinetic_eV,electrons]": [[7.5, 5.8, 1, "moved to the ionisation energy"], [11.8, 55.3, 4], [16.8, 50.1, 2], [33.4, 72.7, 2], [557.1, 794.4, 2]], "BEB_cross_section_Å²": {"8 eV": 0.183, "10 eV": 0.765, "12 eV": 1.25, "15 eV": 2.11, "20 eV": 3.18, "30 eV": 4.35, "50 eV": 5.01, "70 eV": 5.0, "100 eV": 4.69, "200 eV": 3.6, "500 eV": 2.08, "1000 eV": 1.26}, "its_peak": {"eV": 58, "Å²": 5.05}, "BEB_rate_coefficient_for_Maxwellian_electrons_m³_per_s": {"kT = 2 eV": {"value": 7.6e-16, "with_the_methods'_highest_and_lowest_ionisation_energies": [6.5e-16, 7.6e-16]}, "kT = 3 eV": {"value": 3.6e-15, "with_the_methods'_highest_and_lowest_ionisation_energies": [3.2e-15, 3.6e-15]}, "kT = 5 eV": {"value": 1.5e-14, "with_the_methods'_highest_and_lowest_ionisation_energies": [1.4e-14, 1.5e-14]}, "kT = 10 eV": {"value": 5.1e-14, "with_the_methods'_highest_and_lowest_ionisation_energies": [4.9e-14, 5.1e-14]}}, "on_G₀W₀'s_levels": {"G₀W₀_levels_[binding_eV,kinetic_eV,electrons,make-up]": [[7.6, 6.6, 1, "81% Mg 3s"], [10.5, 55.8, 4, "98% O 2p"], [15.7, 51.3, 2, "76% O 2p"], [28.8, 73.4, 2, "78% O 2s"], [520.8, 793.9, 2, "100% O 1s", "DFT's"]], "BEB_cross_section_Å²": {"8 eV": 0.104, "10 eV": 0.632, "12 eV": 1.31, "15 eV": 2.25, "20 eV": 3.46, "30 eV": 4.73, "50 eV": 5.5, "70 eV": 5.5, "100 eV": 5.16, "200 eV": 3.96, "500 eV": 2.29, "1000 eV": 1.38}, "its_peak": {"eV": 59, "Å²": 5.54}, "BEB_rate_coefficient_for_Maxwellian_electrons_m³_per_s": {"kT = 2 eV": 7e-16, "kT = 3 eV": 3.6e-15, "kT = 5 eV": 1.5e-14, "kT = 10 eV": 5.5e-14}, "agreement": "Its first level, at 7.61 eV, is 3% above ωB97M-V's vertical ionisation energy. Its peak is 10% above that on Hartree–Fock's levels, and its rate at kT = 3 eV is 1% below theirs."}, "in_ωB97M-V": {"dipole_moment_D": 1.49, "mean_polarisability_Å³": 8.13}, "atoms_in_ωB97X-D3(BJ)_Å": "Mg 0.000 0.000 0.000; O -0.354 1.212 -1.247; H -0.453 1.852 -1.940", "run_times": ["ωB97X-D3(BJ) relaxations of a neutral species, with its vibrations, and its single points in four functionals and with spin–orbit coupling, and its ions at that structure, its Hartree–Fock orbitals and its dipole in small fields, in PySCF (3 atoms): 66 s on 4 vCPUs (AMD EPYC).", "ωB97X-D3(BJ) single points of a neutral and its cation, with the neutral's Hartree–Fock orbitals and G0W0 levels, in PySCF (3 atoms): 9 s on 4 vCPUs (AMD EPYC)."]}